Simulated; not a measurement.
{"formula": "Hf3NbSe8", "space_group": "R-3m", "property": "one free layer's structure and bands, and the energy to peel it off the crystal", "method": {"name": "r²SCAN+rVV10", "program": "dft", "known_error": "Layers with moments or a Hubbard U are all but untested against measurement, and in our tests of r²SCAN+rVV10 on others its exfoliation energies lay within the wide scatter of measurements for three crystals and 35% under the one measurement for a fourth, and of gapless layers only graphene has been compared, whose work function it put 0.3 eV too low."}, "notes": ["The layer's values leave out spin–orbit coupling.", "The free layer keeps the order of spins that it has within the crystal, though the crystal as a whole is antiferromagnetic, and no other was tried.", "r²SCAN can give a metal moments that the real one lacks, so the layer's may be false, and so may the bands that it has with them.", "The shortest contact between the crystal's layers is Se–Se.", "The layer was relaxed with about 14 Å of vacuum between its images, keeping its symmetry, and wasn't tested for distortions or unstable vibrations. Its cell is converged to about 0.3% by its stress, with any steps made between relaxations in fixed cells.", "The space group and the ground state are the bulk crystal's, as are the sizes of the errors in the later notes, though their warnings about the method hold for the layer too."], "caution": "Some of these results are doubtful; see the notes after them.", "values": {"exfoliation_energy_meV_per_Å2": 18.1, "exfoliation_energy_meV_per_atom": 71, "exfoliation_energy_from_a_better_stacking_meV_per_Å2": 20.2, "layer_band_gap_eV": 0.0, "layer_states_at_fermi_level_per_eV_per_atom": 0.17, "layer_gap_of_one_spin_eV": 0.59, "layer_work_function_eV": 5.28, "layer_magnetic_order": "ferromagnetic", "layer_net_moment_μB_per_formula_unit": 1.0, "layer_thickness_between_outermost_nuclei_Å": 3.17, "layer_strain_when_freed_percent": 0.0, "layer_spacing_in_the_crystal_Å": 6.35, "shortest_contact_between_layers_Å": 3.82}, "structure": {"free_layer": {"layer_group_in_its_standard_setting": "p-3m1", "cell": {"a": 7.393, "b": 7.393, "gamma": 120.0}, "columns": ["element", "x", "y", "height_Å", "moment_within_its_sphere_μB"], "atoms": [["Hf", 0.0, 0.5, 0.0, 0.04], ["Hf", 0.5, 0.0, 0.0, 0.04], ["Hf", 0.5, 0.5, 0.0, 0.04], ["Nb", 0.0, 0.0, 0.0, 0.58], ["Se", 0.3333, 0.6667, -1.585, 0.0], ["Se", 0.329, 0.1645, -1.573, -0.01], ["Se", 0.8355, 0.1645, -1.573, -0.01], ["Se", 0.8355, 0.671, -1.573, -0.01], ["Se", 0.1645, 0.329, 1.573, -0.01], ["Se", 0.1645, 0.8355, 1.573, -0.01], ["Se", 0.671, 0.8355, 1.573, -0.01], ["Se", 0.6667, 0.3333, 1.585, 0.0]], "relaxed_in": "r²SCAN+rVV10"}, "bulk_crystal": {"cell": {"a": 7.393, "c": 19.049}, "sites": [["Hf", "9d", 0.5, 0, 0.5], ["Nb", "3b", 0, 0, 0.5], ["Se", "6c", 0, 0, 0.2498], ["Se", "18h", 0.1644, 0.8356, 0.5827]], "relaxed_in": "r²SCAN+rVV10", "starting_structure": "a calculated one from the Alexandria database"}}, "ground_state": {"method": "r²SCAN+rVV10", "program": "dft", "energy_above_hull_meV_per_atom": 51, "magnetic_order": "antiferromagnetic"}, "notes_on_the_results": {"notes": ["By an estimate from runs of rigid layers, the crystal would gain 2.2 meV/Å² by sliding its layers to another stacking.", "The layer is a half-metal, whose Fermi level lies in the gap of one spin.", "The remaining notes are on the crystal's structure and ground state.", "The crystal's relaxation began in space group C2/m with 12 atoms in the primitive cell, and ended within 0.03 Å of the higher symmetry of space group R-3m.", "DFT often gives a metal weak moments that the real one lacks, so this one's may not be real."]}, "run_times": {"this_property": ["r²SCAN+rVV10 single point, 10 runs (spin-polarised): from 19 s (12 atoms, 64 k-points, cell with vacuum) to 9.3 min (24 atoms, 384 k-points) on 16 vCPUs (Intel Xeon), summing to 53 min.", "r²SCAN+rVV10 relaxation in a fixed cell, 2 runs (12 atoms, 64 k-points, spin-polarised, cell with vacuum): 20 s (3 steps) and 36 s (4 steps) on 16 vCPUs (Intel Xeon).", "r²SCAN+rVV10 single point with band energies, 2 runs (12 atoms, 64 k-points, spin-polarised, cell with vacuum): 32 s (bands at 12 k-points) and 55 s (bands at 51 k-points) on 16 vCPUs (Intel Xeon).", "Together these used 15 vCPU-hours."]}}